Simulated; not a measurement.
{"series": "Loss of vinyl from MH3(vinyl) as a radical, in the gas", "what_changes": "the central atom, M", "about": "These values are gathered from the members' own records, and the series may have further members that aren't given here. A pair of members is compared in the methods that have both. The methods disagree on it if two put it in opposite orders, each by more than any stated margin, and it's otherwise too close to tell if one is within that margin. Signs are counted likewise. A percentage is null where the mean size is within the margin. Agreement between methods doesn't show that they're right.", "quantities": [{"quantity": "the reaction's enthalpy at 298 K, in kJ/mol", "methods_and_checks": ["Single points, in Gaussian bases, on PBE0-D3(BJ) structures, with shared vibrational and spin–orbit terms. CCSD(T) is in a triple-zeta basis, with MP2's correction to quadruple zeta. A member may never have been made. The check that follows covers only the members that are marked as within it. On 36 measured main-group bond enthalpies (nearly all to H, halogens or alkyls, and none of them to Ga or In), ωB97M-V is off by a mean of 10 kJ/mol (3.1%), and passes the marks that were set beforehand."], "members": [{"member": "SiH3(vinyl)", "ωB97M-V": 406.0, "PBE0-D3(BJ)": 386.9, "r²SCAN-D4": 369.3, "ωB97M(2)": 407.4, "CCSD(T)": 398.5}, {"member": "GeH3(vinyl)", "ωB97M-V": 354.3, "PBE0-D3(BJ)": 347.0, "r²SCAN-D4": 330.0, "ωB97M(2)": 363.5, "CCSD(T)": 358.7}, {"member": "SnH3(vinyl)", "ωB97M-V": 315.1, "PBE0-D3(BJ)": 305.8, "r²SCAN-D4": 287.9, "ωB97M(2)": 321.8, "CCSD(T)": 317.4}], "agreement": {"margin": 4.0, "all methods": {"on_each_member's_sign": {"agree": 3, "disagree": 0}, "on_each_pair's_order": {"agree": 3, "disagree": 0}}, "PBE0-D3(BJ) against ωB97M-V": {"on_each_member's_sign": {"agree": 3, "disagree": 0}, "on_each_pair's_order": {"agree": 3, "disagree": 0}, "mean_difference": -11.9, "mean_absolute_difference_as_percent_of_the_mean_size": 3.3, "mean_absolute_difference_in_changes_between_members_as_percent_of_their_mean_size": 13.0}, "r²SCAN-D4 against ωB97M-V": {"on_each_member's_sign": {"agree": 3, "disagree": 0}, "on_each_pair's_order": {"agree": 3, "disagree": 0}, "mean_difference": -29.4, "mean_absolute_difference_as_percent_of_the_mean_size": 8.2, "mean_absolute_difference_in_changes_between_members_as_percent_of_their_mean_size": 13.6}, "ωB97M(2) against ωB97M-V": {"on_each_member's_sign": {"agree": 3, "disagree": 0}, "on_each_pair's_order": {"agree": 3, "disagree": 0}, "mean_difference": 5.77, "mean_absolute_difference_as_percent_of_the_mean_size": 1.6, "mean_absolute_difference_in_changes_between_members_as_percent_of_their_mean_size": 8.6}, "CCSD(T) against ωB97M-V": {"on_each_member's_sign": {"agree": 3, "disagree": 0}, "on_each_pair's_order": {"agree": 3, "disagree": 0}, "mean_difference": -0.267, "mean_absolute_difference_as_percent_of_the_mean_size": 1.3, "mean_absolute_difference_in_changes_between_members_as_percent_of_their_mean_size": 13.1}}}, {"quantity": "the length of the bond that breaks, in Å", "methods_and_checks": ["Relaxed in PBE0-D3(BJ), in the DFT code. On 33 measured gas-phase bond lengths, PBE0-D3(BJ) is off by a mean of 0.009 Å (0.5%), and passes the marks that were set beforehand."], "members": [{"member": "SiH3(vinyl)", "PBE0-D3(BJ)": 1.859}, {"member": "GeH3(vinyl)", "PBE0-D3(BJ)": 1.931}, {"member": "SnH3(vinyl)", "PBE0-D3(BJ)": 2.125}]}]}